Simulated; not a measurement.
{"material": "amorphous Ge₂₂Si₉Sb₅Te₆₄", "family": "selector and phase-change alloys", "design": {"base": "Te", "second": "Si", "second_percent": 9, "third": "Sb", "third_percent": 5, "fourth": "Ge", "fourth_percent": 22}, "nominal_atomic_percent": {"Ge": 22.0, "Sb": 5.0, "Si": 9.0, "Te": 64.0}, "method": "One cell of this glass, which learned potentials quenched from the melt and DFT then relaxed. One cell's values scatter about the glass's. The melts were cooled under a load, which was chosen to bring six trial glasses near their measured densities. So fast a quench leaves more disorder than a real glass has, and the composition may really crystallise or unmix. The cells were relaxed in r²SCAN+rVV10 at one k-point, without spin, first by VASP and then more tightly by our DFT code, which moved this cell's atoms by up to 0.88 Å. The density, the neighbours, the spectrum and HSE06's levels are our DFT code's, of the cells as it left them. The moduli, the formation energy and any dielectric constant are VASP's, of the cells as VASP had left them. A cell counts as relaxed if no force is over 0.15 eV/Å. A learned potential proposes how the ions follow a strain or a field, and directions in which it slides are pinned. That can leave one cell's modulus a fifth too high. The moduli are Voigt's averages, an upper bound. Neighbours are counted within 0.4 Å of the sum of their covalent radii but not across four-membered rings, and their means are over the atoms. The mean bond length averages each kind of bond's median. The formation energy is from the elements' crystals and molecules, whose runs had their own cutoff and k-meshes, with no correction. The electrons' responses are plain r²SCAN's. The spectrum is our DFT code's, of independent electrons on a 2×2×2 mesh, with the empty bands raised by HSE06's shift. Tauc's line is fitted where α is 100,000 to 400,000 per cm. The index is at 1550 nm, from that spectrum alone. The index leaves out the defects' absorption, below the Tauc gap or under 0.25 eV in r²SCAN. From that cut up to the foot of the range of Tauc's fit, or to 0.2 eV above the cut if that is higher, ε₂ is capped by a curve of Tauc's form, (1 − cut/E)², which is scaled to meet the spectrum there, so that ε₂ falls to zero with no step. That shape is a choice. The cut, and the share of ε₂ that the cap keeps, are the whole glass's. A nearly gapless cell's index can be a fifth from the others'. In plain r²SCAN this cell's gap is 0.52 eV at Γ, but 0.29 eV on the spectrum's mesh, so a gap at Γ overstates its band gap.", "check_against_measurements": {"summary": "Against measurements on chalcogenide films and glasses, this method's mean error, and its root-mean-square error in a change, were: density 3% low and 4% (32 cases, and 1 with no value); Young's modulus 14% low and 20% (32 cases); index 7% high and 11% (18 cases); dielectric constant κ 4% high and 24% (8 cases, and 2 with no value); Tauc gap 22% low and 29% (27 cases). Over amorphous materials of all sorts, they were 1% high and 2% for 50 bond lengths, and 1% high and 13% for 53 coordination numbers. Between like materials the Tauc gap did no better than predicting no change. There were too few cases to judge dielectric constant κ. No formation energy or thermal conductivity was compared. The check didn't have the cap on the spectrum, or our DFT code's relaxation, spectra and levels, so the errors with those are untested.", "properties": {"density": {"bar": "met", "least_change_taken_as_resolved": "10%"}, "Young's modulus": {"bar": "missed, with an error in a change of 20%, against a bar of 13% and 44% for predicting no change", "least_change_taken_as_resolved": "22%"}, "refractive index": {"bar": "missed, with an error in a change of 11%, against a bar of 3.5% and 22% for predicting no change", "least_change_taken_as_resolved": "13%"}, "mean bond length": {"bar": "missed, with an error in a change of 2.7% among films, against a bar of 2% and 22% for predicting no change", "least_change_taken_as_resolved": "4%"}, "mean coordination number": {"bar": "missed, with an error in a change of 13% (15% among films), against a bar of 10% and 69% for predicting no change", "least_change_taken_as_resolved": "17%"}}, "failed": {"Tauc gap, between like materials": "an error in a change of 29%, against a bar of 9% and 24% for predicting no change"}}, "atoms_in_the_cell": {"Ge": 22, "Sb": 6, "Si": 9, "Te": 65}, "density_g_per_cm3": 5.131, "youngs_modulus_gpa": null, "mean_coordination": 2.784, "mean_bond_length_angstrom": 2.693, "formation_energy_ev_per_atom": 0.041, "static_dielectric_constant": null, "refractive_index": 4.041, "tauc_gap_ev": 0.798, "bulk_modulus_gpa": null, "shear_modulus_gpa": null, "electronic_dielectric_constant": null, "hse06_gap_between_levels_at_gamma_ev": 0.745, "failures": [], "structure_from_the_learned_potential": {"cubic_cell_side_angstrom": 15.064, "positions_angstrom": {"Ge": [[3.069, 1.665, 13.47], [2.162, 8.663, 1.007], [14.598, 11.602, 6.723], [9.543, 14.882, 4.607], [14.412, 7.982, 11.118], [0.953, 7.544, 7.041], [13.762, 11.765, 2.185], [13.998, 1.082, 5.533], [2.771, 12.621, 0.229], [13.245, 12.936, 8.525], [8.562, 8.908, 14.082], [11.857, 8.116, 7.907], [3.536, 4.578, 6.231], [5.66, 9.345, 8.404], [0.028, 8.743, 14.568], [5.947, 14.024, 7.738], [3.016, 10.898, 6.549], [3.874, 6.205, 10.287], [6.13, 12.525, 5.664], [5.333, 13.518, 13.275], [6.808, 4.306, 3.724], [11.157, 4.488, 5.905]], "Sb": [[9.18, 3.719, 11.436], [1.786, 5.483, 12.587], [14.417, 0.075, 14.624], [7.79, 12.562, 0.655], [9.924, 11.848, 7.244], [12.638, 5.536, 13.524]], "Si": [[1.665, 1.553, 7.358], [7.16, 7.08, 11.276], [8.924, 8.236, 10.29], [11.206, 2.039, 13.658], [11.218, 14.383, 1.22], [2.673, 13.217, 5.944], [3.983, 3.847, 1.261], [4.242, 6.134, 1.702], [7.561, 2.617, 7.088]], "Te": [[4.145, 0.155, 11.694], [1.169, 9.534, 5.298], [0.422, 13.354, 4.912], [14.365, 1.672, 8.198], [2.685, 14.406, 8.154], [11.738, 11.044, 9.587], [3.013, 10.829, 2.174], [13.425, 0.082, 2.217], [14.877, 5.472, 10.565], [4.076, 7.431, 14.642], [5.461, 11.857, 9.488], [14.934, 12.211, 14.647], [8.488, 12.32, 4.464], [12.382, 11.339, 5.225], [14.915, 5.503, 5.695], [3.121, 3.267, 8.509], [4.889, 3.436, 14.012], [6.482, 4.815, 6.321], [8.357, 8.884, 7.94], [13.466, 11.734, 12.062], [11.808, 2.56, 11.276], [8.851, 2.736, 14.085], [8.976, 10.229, 11.84], [12.508, 8.657, 4.668], [7.152, 0.813, 5.41], [12.838, 3.079, 0.163], [10.961, 6.743, 10.144], [9.908, 6.213, 4.434], [14.394, 9.033, 8.668], [5.147, 2.461, 3.009], [2.276, 6.922, 3.054], [2.189, 0.539, 0.746], [9.301, 3.673, 3.328], [5.105, 8.499, 11.191], [11.057, 6.016, 0.746], [8.15, 13.091, 9.112], [12.91, 5.549, 7.632], [1.031, 2.676, 12.268], [12.521, 8.592, 12.854], [13.868, 9.002, 2.125], [1.541, 8.77, 12.26], [1.53, 1.944, 4.907], [1.541, 3.278, 1.376], [11.456, 14.566, 13.752], [5.281, 10.008, 5.553], [11.439, 14.322, 7.178], [7.889, 6.44, 13.576], [6.517, 6.633, 2.629], [14.231, 14.086, 10.656], [12.819, 3.345, 4.291], [9.131, 0.514, 1.926], [6.643, 9.98, 0.387], [5.328, 14.068, 0.77], [8.728, 1.171, 10.272], [10.753, 8.739, 0.519], [3.538, 7.034, 7.619], [9.971, 3.011, 7.764], [4.316, 13.771, 4.155], [6.254, 1.754, 9.124], [6.388, 5.054, 10.051], [2.724, 10.637, 9.096], [7.899, 13.481, 13.019], [3.758, 11.467, 13.119], [0.01, 6.054, 14.897], [11.097, 11.911, 1.529]]}}, "structure_relaxed_by_dft": {"cubic_cell_side_angstrom": 15.211, "positions_angstrom": {"Ge": [[3.206, 1.756, 13.634], [2.212, 8.856, 0.973], [14.666, 11.674, 6.763], [9.661, 14.894, 4.647], [14.492, 8.044, 11.288], [1.062, 7.749, 7.46], [14.056, 11.99, 2.09], [14.025, 1.124, 5.414], [2.911, 12.828, 0.257], [13.351, 12.946, 8.668], [8.64, 8.985, 14.101], [11.998, 7.847, 7.746], [2.547, 4.449, 6.118], [5.561, 9.456, 8.576], [0.001, 8.887, 14.77], [6.049, 14.183, 7.7], [3.06, 11.061, 6.701], [3.809, 6.591, 10.534], [6.198, 12.558, 5.726], [5.446, 13.659, 13.326], [6.886, 4.36, 3.822], [11.362, 4.364, 6.013]], "Sb": [[9.194, 3.686, 11.527], [1.896, 5.71, 12.731], [14.733, 0.103, 14.662], [7.89, 12.55, 0.522], [9.953, 11.715, 7.218], [12.798, 5.684, 13.731]], "Si": [[1.46, 1.461, 7.527], [7.196, 7.076, 11.34], [8.948, 8.178, 10.247], [11.357, 2.151, 13.835], [11.504, 14.612, 1.257], [2.693, 13.365, 6.05], [4.006, 3.953, 1.401], [4.25, 6.263, 1.804], [7.764, 2.598, 7.057]], "Te": [[4.31, 0.277, 11.831], [1.068, 9.724, 5.598], [0.424, 13.448, 5.017], [14.232, 1.513, 8.13], [2.648, 14.552, 8.275], [11.938, 11.008, 9.742], [3.142, 11.011, 2.16], [13.765, 0.203, 2.116], [15.12, 5.581, 10.689], [4.114, 7.451, 14.823], [5.517, 12.074, 9.528], [15.199, 12.385, 14.709], [8.593, 12.318, 4.519], [12.485, 11.206, 5.304], [0.05, 5.835, 5.836], [2.622, 3.427, 8.559], [4.941, 3.575, 14.281], [6.613, 4.734, 6.399], [8.286, 8.894, 7.937], [13.591, 11.763, 12.261], [11.87, 2.742, 11.444], [8.965, 2.758, 14.218], [8.994, 10.205, 11.772], [12.749, 8.553, 4.676], [7.31, 0.772, 5.37], [12.947, 3.23, 0.201], [11.039, 6.759, 10.038], [10.061, 6.13, 4.615], [14.246, 9.152, 8.845], [5.218, 2.514, 3.063], [2.413, 7.31, 3.171], [2.305, 0.567, 0.756], [9.374, 3.721, 3.364], [5.301, 8.733, 11.372], [11.217, 6.219, 0.767], [8.253, 13.207, 9.011], [13.192, 5.401, 7.72], [1.186, 2.769, 12.429], [12.616, 8.734, 12.985], [14.033, 9.239, 2.116], [1.494, 8.879, 12.377], [1.524, 1.911, 5.048], [1.585, 3.276, 1.438], [11.729, 14.823, 13.92], [5.237, 10.064, 5.651], [11.711, 14.13, 6.986], [8.039, 6.5, 13.646], [6.584, 6.654, 2.649], [14.212, 14.179, 10.765], [12.957, 3.394, 4.26], [9.38, 0.49, 2.017], [6.614, 10.056, 0.122], [5.48, 14.146, 0.704], [8.692, 1.142, 10.415], [10.757, 8.924, 0.487], [3.548, 6.933, 7.784], [10.196, 2.777, 7.808], [4.349, 13.928, 4.268], [6.4, 1.803, 9.079], [6.072, 5.086, 10.335], [2.813, 10.755, 9.25], [8.034, 13.512, 13.064], [3.686, 11.736, 13.168], [0.042, 6.203, 15.075], [11.389, 12.166, 1.685]]}}, "structure_as_vasp_had_left_it": {"cubic_cell_side_angstrom": 15.197, "positions_angstrom": {"Ge": [[3.16, 1.677, 13.626], [2.143, 8.824, 1.012], [14.633, 11.688, 6.67], [9.617, 14.933, 4.681], [14.526, 7.969, 11.217], [1.005, 7.669, 7.287], [13.914, 11.942, 2.093], [14.122, 1.168, 5.415], [2.896, 12.765, 0.321], [13.368, 12.941, 8.626], [8.671, 9.008, 14.095], [12.05, 7.921, 7.733], [3.372, 4.639, 6.357], [5.61, 9.514, 8.584], [15.089, 8.861, 14.68], [5.989, 14.209, 7.741], [3.045, 11.064, 6.685], [3.834, 6.593, 10.602], [6.178, 12.584, 5.758], [5.415, 13.616, 13.316], [6.793, 4.359, 3.826], [11.317, 4.429, 5.966]], "Sb": [[9.229, 3.746, 11.504], [1.867, 5.618, 12.764], [14.683, 15.181, 14.669], [7.836, 12.553, 0.575], [9.961, 11.784, 7.278], [12.764, 5.589, 13.707]], "Si": [[1.603, 1.564, 7.412], [7.234, 7.116, 11.333], [8.977, 8.226, 10.238], [11.311, 2.095, 13.802], [11.387, 14.546, 1.228], [2.675, 13.361, 5.989], [3.927, 3.895, 1.41], [4.174, 6.205, 1.791], [7.659, 2.608, 7.132]], "Te": [[4.272, 0.23, 11.797], [1.07, 9.723, 5.526], [0.425, 13.432, 4.907], [14.392, 1.659, 8.125], [2.621, 14.548, 8.201], [11.923, 11.039, 9.707], [3.227, 10.932, 2.196], [13.644, 0.148, 2.106], [15.12, 5.485, 10.662], [4.065, 7.397, 14.804], [5.508, 12.101, 9.567], [15.149, 12.261, 14.732], [8.572, 12.351, 4.563], [12.416, 11.237, 5.249], [15.192, 5.707, 5.768], [2.97, 3.308, 8.622], [4.912, 3.467, 14.308], [6.499, 4.804, 6.434], [8.318, 8.964, 7.93], [13.563, 11.737, 12.198], [11.873, 2.67, 11.413], [8.936, 2.776, 14.179], [9.03, 10.246, 11.77], [12.728, 8.567, 4.672], [7.24, 0.812, 5.414], [12.891, 3.165, 0.211], [11.053, 6.802, 10.004], [9.973, 6.18, 4.563], [14.368, 9.115, 8.795], [5.134, 2.491, 3.121], [2.366, 7.221, 3.206], [2.248, 0.478, 0.768], [9.285, 3.727, 3.394], [5.327, 8.752, 11.394], [11.205, 6.175, 0.763], [8.243, 13.266, 9.047], [13.159, 5.438, 7.686], [1.136, 2.706, 12.433], [12.635, 8.682, 12.909], [14.047, 9.202, 2.138], [1.505, 8.813, 12.365], [1.578, 1.955, 4.951], [1.508, 3.214, 1.401], [11.634, 14.752, 13.883], [5.25, 10.074, 5.668], [11.748, 14.181, 6.96], [8.08, 6.518, 13.627], [6.514, 6.629, 2.618], [14.267, 14.163, 10.719], [13.001, 3.471, 4.265], [9.294, 0.485, 2.02], [6.616, 10.028, 0.131], [5.414, 14.159, 0.694], [8.768, 1.19, 10.379], [10.801, 8.896, 0.48], [3.564, 7.068, 7.796], [10.12, 2.866, 7.782], [4.366, 13.927, 4.239], [6.348, 1.797, 9.19], [6.122, 5.095, 10.377], [2.816, 10.785, 9.25], [8.016, 13.515, 13.095], [3.641, 11.704, 13.183], [0.009, 6.162, 15.061], [11.231, 12.091, 1.627]]}}, "notes_on_the_results": {"why_null": "Values of youngs_modulus_gpa, bulk_modulus_gpa, shear_modulus_gpa, electronic_dielectric_constant and static_dielectric_constant that aren't known to be sound are left out."}, "run_times": ["melt and quench on a learned NEP in LAMMPS, and an anneal on PET-MAD-S 1.6, 6 runs (98 to 102 atoms): 970 to 1,013 s each on 4 vCPUs (AMD EPYC).", "r²SCAN+rVV10 relaxation in our DFT code, 6 runs (98 to 102 atoms): 72 to 156 s each on 8 vCPUs (AMD EPYC).", "r²SCAN optical spectrum and HSE06 levels in our DFT code, 6 runs (98 to 102 atoms): 122 to 204 s each on 16 vCPUs (AMD EPYC, Intel Xeon)."]}